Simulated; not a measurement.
{"formula": "Rh2MnGa", "space_group": "P4/mmm", "property": "magnetic ground state among collinear orders", "method": {"name": "r²SCAN", "program": "dft", "known_error": "On metals of V to Ni other than oxides and halides in our tests, it told rightly whether a magnet has a net moment or is an antiferromagnet in 82 of 96, made strong magnets' net moments 14% too large on average, and gave moments to 13 of 22 that have no magnetic order. Its competing phases and elements may have used any of our builds. Put on one zero, their energies agreed within 0.13 meV per atom in nine of ten, but about one magnetic run in fifty ended in another state."}, "notes": ["The moments are spins alone, and a site's is that within a sphere whose radius is about 0.4 of its atom's shortest bond.", "Plain r²SCAN's moments in the antiferromagnetic metals that we tested were about right where the measured ones are large, but 1 to 2 μB too high where those are about 2 μB or less. Plain r²SCAN also gives moments, small or large, to many metals that have no magnetic order."], "caution": "Some of these results are doubtful; see the notes after them.", "values": {"magnetic_order": "antiferromagnetic", "kind_of_order_is_decided_in_this_method": false, "net_moment_μB_per_formula_unit": 0.0, "site_moments_μB": {"Rh": [0.41, -0.41, 0.29, -0.29, 0.0], "Mn": [3.9, -3.9], "Ga": [0.04, -0.04, 0.0]}, "list_of_orders": [{"order": "parallel spins", "energy_meV_per_magnetic_atom": 0}, {"order": "the ground state's order (spins opposed in none of the Mn–Mn pairs at 3.03 Å and 1/4 at 4.25 Å)", "energy_meV_per_magnetic_atom": 0.1}, {"order": "spins opposed in half of the Mn–Mn pairs at 3.03 Å and none at 4.25 Å", "energy_meV_per_magnetic_atom": 13.2}, {"order": "spins opposed in none of the Mn–Mn pairs at 3.03 Å and half at 4.25 Å", "energy_meV_per_magnetic_atom": 17.3}, {"order": "spins opposed in all of the Mn–Mn pairs at 3.03 Å and half at 4.25 Å", "energy_meV_per_magnetic_atom": 31}]}, "structure": {"cell": {"a": 4.24, "c": 3.051}, "sites": [["Rh", "2e", 0, 0.5, 0.5], ["Mn", "1a", 0, 0, 0], ["Ga", "1c", 0.5, 0.5, 0]], "relaxed_in": "r²SCAN", "starting_structure": "a calculated one from the Open Quantum Materials Database"}, "ground_state": {"method": "r²SCAN", "program": "dft", "energy_above_hull_meV_per_atom": 24}, "notes_on_the_results": {"notes": ["By their coarse meshes of k-points, the list's energies can be several meV off.", "The crystal lies 24 meV per atom above another structure of this formula, one from the Materials Project in space group Fm-3m.", "The magnetic order is undecided, since the lowest states are too close to rank with confidence. One of them has a net moment of 4.5 μB per formula unit, and the values are for another. Spins are parallel out to 3.05 Å, and opposed in 1/4 of the Mn–Mn pairs at 4.24 Å and in 1/4 at 5.22 Å. The spins form (100) layers 4.2 Å apart, two up and two down.", "This is the lowest state found from 11 collinear starts. The list's distances and energies, per Mn, are from rougher runs with fewer k-points, on the structure relaxed from parallel spins. With the two compared states relaxed and with the full k-points, this state lies 3.4 meV per Mn below parallel spins. The list leaves out further states, from +18.9 up.", "In its magnetic order, a distortion strains the crystal by up to 0.3% and shifts atoms by up to 0.02 Å, which is averaged out in the structure that is given."]}}